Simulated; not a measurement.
{"material": "amorphous Al₀.₈Si₀.₂O₁.₆ on Si₃Ge", "family": "amorphous insulators on silicon, germanium and other cubic channels", "design": {"channel": "Si3Ge", "host": "Al", "guest": "Si", "share": 0.2, "nitrogen": 0}, "what": "one periodic stack of amorphous Al₀.₈Si₀.₂O₁.₆ and Si₃Ge(001), with two interfaces", "formula": "Al44Ge24O104Si75", "method": "A stack is periodic, with two abrupt interfaces on Si₃Ge(001), and has no native oxide, interlayer, hydrogen or fixed charge. The insulator has just enough extra anions to take the electrons of the faces' cut bonds. The channel is an unstrained, ordered cell of eight atoms, and not a random alloy. The insulator was melted and quenched between the faces by the learned potential PET-MAD, with every mass set to 25 u, under restraints that keep the channel whole, its back bonds free of anions, the anions apart and the film unpolarised. Then r²SCAN relaxed it for up to about eight steps at one k-point, with the channel's inner planes held, and lined up the two sides by the potentials at their atoms. The insulator's edges are medians over 6 cells of the glass alone, which PET-MAD quenched and r²SCAN relaxed. They are from PBE0 with 1/ε∞ of exact exchange, in one snapshot of PET-MAD's zero-point and 300 K vibrations. The channel's edges are HSE06's at r²SCAN's lattice, with the valence edge raised as spin–orbit coupling raises r²SCAN's. The code is our DFT code, but for the channel's lattice and spin–orbit shift and the glass's ε∞, which are VASP's.", "check_against_measurements": {"summary": "This method failed its check, against internal photoemission from one group on 12 channels and photoemission from seven groups on silicon. Between channels, a change in the insulator's conduction edge over the channel's valence edge was 0.68 eV off (root mean square), where 0.5 was allowed and predicting no change gives 0.70. A change of insulator was 0.69 eV off for electrons, against 0.64, and 0.87 for holes, against 0.92. Without silica, both were about twice as far off as predicting no change. Against internal photoemission, the conduction edges of insulators other than silica lay 0.5 eV too low on silicon, on average, and 0.5 eV too high on germanium. Barriers for holes were 0.7 eV too high on average, and Al₂O₃'s and HfO₂'s on silicon 0.9 to 2.3 eV too high. Nine of the alloy channels weren't compared, SiGe among them. The channel's gap, which the barrier for electrons subtracts, is unchecked, as are the density, the permittivity and the bonds.", "properties": {}}, "caveats": ["The potential feels no long-range field, and it sets where the ions near the interface end up, and so the interface's dipole. Melting eight pairs again in r²SCAN moved their mean barriers by up to 0.7 eV, and the standard errors leave that out.", "A stack has a gap if r²SCAN gives it over 0.3 eV at its one k-point. The others are averaged in, and the mean is unsound if they are the majority.", "By our own rule, a cell is partly crystallised if its cations' strongest Bragg peak is over half a perfect crystal's. Glassy ones have 0.15 to 0.4 of it, and some lie between.", "The hybrid's gaps of these glasses can miss those of real films by about 2 eV either way. Silica's is 9.9 eV against a measured 8.9 (Afanas'ev and Stesmans, 2000)."], "against_photoemission": "This very pair wasn't compared. In the check's Al₂O₃ on Si, the insulator's conduction edge over the channel's valence edge is 1.37 eV below the median of 4 series of measurements (whose values span 0.6 eV), and the barrier for holes is 1.87 eV above the median of 6 series of measurements (whose values span 1.0 eV). This design may miss by another amount.", "this_stack": {"electron_barrier_ev": null, "hole_barrier_ev": null, "r2scan_gap_at_one_k_point_ev": 0.958}, "mean_of_all_stacks": {"electron_barrier_ev": null, "hole_barrier_ev": null, "percent_with_a_gap": 100.0}, "partly_crystallised": false, "strongest_bragg_peak_of_the_cations": 0.222, "mean_atom_of_the_channel_faces": {"bonds_to_insulator_anions": 2.0, "bonds_to_insulator_cations": 0.0, "bonds_along_the_face": 0.0, "share_with_under_four_bonds": 0.0}, "largest_force_left_ev_angstrom": 0.564, "quench_ps": 14.1, "structure_from_learned_potential": {"lattice_angstrom": [[10.99, 0.0, 0.0], [0.0, 10.99, 0.0], [0.0, 0.0, 32.157]], "sites_fractional": [["Si", 0.0295, 0.0152, 0.4305], ["Si", 0.2337, 0.2197, 0.4341], ["Si", 0.0181, 0.5239, 0.4272], ["Si", 0.2281, 0.7296, 0.426], ["Si", 0.5232, 0.0131, 0.4238], ["Si", 0.7269, 0.2204, 0.4326], ["Si", 0.5227, 0.5005, 0.4403], ["Si", 0.7224, 0.7105, 0.4311], ["Ge", 0.1243, 0.3654, 0.3905], ["Si", 0.3755, 0.1258, 0.3865], ["Ge", 0.1259, 0.8756, 0.3843], ["Si", 0.3809, 0.615, 0.3915], ["Ge", 0.6219, 0.3663, 0.3902], ["Si", 0.8807, 0.1248, 0.3902], ["Ge", 0.6255, 0.8598, 0.3861], ["Si", 0.8709, 0.6224, 0.3859], ["Si", 0.9973, 0.2491, 0.3441], ["Ge", 0.2538, 0.0017, 0.3416], ["Si", 0.9956, 0.7494, 0.3425], ["Ge", 0.2518, 0.4954, 0.3451], ["Si", 0.4967, 0.2508, 0.3432], ["Ge", 0.7546, 0.9977, 0.3443], ["Si", 0.4947, 0.7422, 0.3434], ["Ge", 0.7468, 0.4953, 0.3433], ["Si", 0.1236, 0.1264, 0.299], ["Si", 0.3764, 0.3736, 0.299], ["Si", 0.1236, 0.6264, 0.299], ["Si", 0.3764, 0.8736, 0.299], ["Si", 0.6236, 0.1264, 0.299], ["Si", 0.8764, 0.3736, 0.299], ["Si", 0.6236, 0.6264, 0.299], ["Si", 0.8764, 0.8736, 0.299], ["Si", 0.9986, 0.0014, 0.2573], ["Si", 0.2514, 0.2486, 0.2573], ["Si", 0.9986, 0.5014, 0.2573], ["Si", 0.2514, 0.7486, 0.2573], ["Si", 0.4986, 0.0014, 0.2573], ["Si", 0.7514, 0.2486, 0.2573], ["Si", 0.4986, 0.5014, 0.2573], ["Si", 0.7514, 0.7486, 0.2573], ["Ge", 0.1236, 0.3736, 0.2145], ["Si", 0.3764, 0.1264, 0.2145], ["Ge", 0.1236, 0.8736, 0.2145], ["Si", 0.3764, 0.6264, 0.2145], ["Ge", 0.6236, 0.3736, 0.2145], ["Si", 0.8764, 0.1264, 0.2145], ["Ge", 0.6236, 0.8736, 0.2145], ["Si", 0.8764, 0.6264, 0.2145], ["Si", 0.9986, 0.2486, 0.1709], ["Ge", 0.2514, 0.0014, 0.1709], ["Si", 0.9986, 0.7486, 0.1709], ["Ge", 0.2514, 0.5014, 0.1709], ["Si", 0.4986, 0.2486, 0.1709], ["Ge", 0.7514, 0.0014, 0.1709], ["Si", 0.4986, 0.7486, 0.1709], ["Ge", 0.7514, 0.5014, 0.1709], ["Si", 0.1236, 0.1264, 0.1282], ["Si", 0.3764, 0.3736, 0.1282], ["Si", 0.1236, 0.6264, 0.1282], ["Si", 0.3764, 0.8736, 0.1282], ["Si", 0.6236, 0.1264, 0.1282], ["Si", 0.8764, 0.3736, 0.1282], ["Si", 0.6236, 0.6264, 0.1282], ["Si", 0.8764, 0.8736, 0.1282], ["Si", 0.0018, 0.0035, 0.0855], ["Si", 0.2541, 0.248, 0.0871], ["Si", 0.9957, 0.508, 0.0874], ["Si", 0.251, 0.7505, 0.0834], ["Si", 0.5023, 0.0007, 0.0885], ["Si", 0.7536, 0.2497, 0.0844], ["Si", 0.5015, 0.5058, 0.0861], ["Si", 0.7507, 0.7474, 0.0859], ["Ge", 0.1266, 0.3826, 0.0488], ["Si", 0.391, 0.1306, 0.0462], ["Ge", 0.1267, 0.8843, 0.0394], ["Si", 0.3888, 0.635, 0.0413], ["Ge", 0.6337, 0.3882, 0.0425], ["Si", 0.8919, 0.1355, 0.0414], ["Ge", 0.6289, 0.882, 0.0458], ["Si", 0.8795, 0.6321, 0.0421], ["Si", 0.0125, 0.2739, 0.0006], ["Ge", 0.2825, 0.009, 0.996], ["Si", 0.9763, 0.7791, 0.0007], ["Ge", 0.2706, 0.4857, 0.0028], ["Si", 0.4901, 0.2769, 0.0047], ["Ge", 0.7711, 0.9952, 0.0013], ["Si", 0.4893, 0.7884, 0.0012], ["Ge", 0.7917, 0.4802, 0.9939], ["Al", 0.1002, 0.1112, 0.7847], ["O", 0.6223, 0.6927, 0.8787], ["O", 0.6314, 0.5915, 0.5697], ["Al", 0.8435, 0.718, 0.6736], ["Al", 0.2427, 0.6676, 0.641], ["Al", 0.3671, 0.5696, 0.8126], ["O", 0.0571, 0.9102, 0.5987], ["Al", 0.8717, 0.4797, 0.8978], ["O", 0.8523, 0.5821, 0.7025], ["O", 0.9998, 0.4608, 0.8072], ["O", 0.1382, 0.2529, 0.686], ["Al", 0.9385, 0.5969, 0.8299], ["O", 0.5342, 0.125, 0.9023], ["Al", 0.5387, 0.0347, 0.5548], ["O", 0.6275, 0.1101, 0.4376], ["O", 0.6886, 0.0654, 0.5316], ["O", 0.4073, 0.903, 0.8919], ["O", 0.6436, 0.9197, 0.5868], ["Al", 0.7496, 0.9654, 0.7218], ["Si", 0.6675, 0.0516, 0.9068], ["O", 0.5203, 0.9526, 0.6666], ["O", 0.3608, 0.7429, 0.6119], ["O", 0.8733, 0.371, 0.7311], ["Al", 0.3642, 0.5399, 0.9122], ["Al", 0.148, 0.4166, 0.6735], ["O", 0.699, 0.4708, 0.6477], ["O", 0.1388, 0.8231, 0.8876], ["Al", 0.1821, 0.7164, 0.7947], ["O", 0.991, 0.2291, 0.8036], ["O", 0.4191, 0.9132, 0.5454], ["O", 0.8869, 0.8709, 0.5473], ["Al", 0.382, 0.0178, 0.6465], ["O", 0.7394, 0.2529, 0.7925], ["Al", 0.7538, 0.4524, 0.7007], ["O", 0.9251, 0.3443, 0.8764], ["O", 0.6803, 0.3199, 0.5667], ["O", 0.3221, 0.106, 0.8458], ["O", 0.7739, 0.1132, 0.7388], ["Si", 0.992, 0.5479, 0.6059], ["O", 0.687, 0.2247, 0.6502], ["O", 0.3138, 0.7257, 0.8289], ["O", 0.4808, 0.37, 0.6225], ["Al", 0.3962, 0.3022, 0.5152], ["Al", 0.2993, 0.23, 0.713], ["O", 0.7457, 0.2719, 0.479], ["O", 0.6265, 0.6059, 0.4498], ["O", 0.4774, 0.0952, 0.6014], ["O", 0.5652, 0.754, 0.961], ["Si", 0.7745, 0.7328, 0.7712], ["Al", 0.2884, 0.6508, 0.5238], ["Al", 0.4064, 0.2302, 0.6117], ["O", 0.6365, 0.3477, 0.8709], ["O", 0.7802, 0.7668, 0.4725], ["O", 0.0938, 0.6597, 0.6023], ["Al", 0.6258, 0.5259, 0.8674], ["Al", 0.0197, 0.7259, 0.9085], ["O", 0.0427, 0.726, 0.8216], ["O", 0.1331, 0.1139, 0.4469], ["Al", 0.3873, 0.0612, 0.8918], ["O", 0.3492, 0.3291, 0.9912], ["O", 0.5388, 0.5317, 0.8189], ["O", 0.6357, 0.4514, 0.7378], ["O", 0.3304, 0.3091, 0.5688], ["O", 0.4709, 0.9546, 0.4661], ["O", 0.0064, 0.1283, 0.7386], ["Al", 0.4774, 0.0003, 0.7184], ["Si", 0.3225, 0.8538, 0.5814], ["O", 0.8371, 0.0844, 0.5998], ["Al", 0.906, 0.8239, 0.496], ["O", 0.1132, 0.2389, 0.9658], ["O", 0.2528, 0.4931, 0.9483], ["O", 0.776, 0.8107, 0.8136], ["O", 0.0246, 0.4441, 0.6384], ["O", 0.1012, 0.5119, 0.717], ["O", 0.2943, 0.2762, 0.4756], ["O", 0.3801, 0.5497, 0.558], ["Si", 0.2922, 0.3475, 0.8548], ["O", 0.3052, 0.0955, 0.9444], ["O", 0.9379, 0.8377, 0.6658], ["Al", 0.6691, 0.2263, 0.524], ["Al", 0.6277, 0.142, 0.7653], ["Al", 0.709, 0.6068, 0.615], ["O", 0.5497, 0.1469, 0.8138], ["Al", 0.356, 0.4496, 0.5977], ["O", 0.512, 0.4817, 0.9109], ["O", 0.4464, 0.6964, 0.5081], ["O", 0.1832, 0.8184, 0.7557], ["O", 0.9041, 0.8193, 0.8829], ["Al", 0.2757, 0.5368, 0.7316], ["O", 0.5056, 0.1893, 0.5235], ["O", 0.8778, 0.6248, 0.7773], ["O", 0.87, 0.6267, 0.6198], ["O", 0.9104, 0.1825, 0.6684], ["O", 0.2217, 0.7874, 0.5502], ["O", 0.973, 0.5003, 0.5581], ["O", 0.9688, 0.4966, 0.475], ["O", 0.0064, 0.7059, 0.5179], ["Al", 0.8727, 0.2292, 0.7605], ["Al", 0.0506, 0.7891, 0.5655], ["O", 0.7514, 0.1165, 0.8731], ["O", 0.2975, 0.3903, 0.7096], ["O", 0.2234, 0.5649, 0.784], ["O", 0.6414, 0.6755, 0.7639], ["Si", 0.5692, 0.5478, 0.7672], ["O", 0.3108, 0.4967, 0.8614], ["O", 0.283, 0.9651, 0.6097], ["O", 0.9071, 0.3654, 0.9853], ["Al", 0.2623, 0.2553, 0.9478], ["O", 0.2455, 0.1615, 0.7644], ["Al", 0.0253, 0.8709, 0.8461], ["O", 0.7144, 0.0573, 0.9547], ["O", 0.3505, 0.2975, 0.9012], ["O", 0.9794, 0.9377, 0.4692], ["Al", 0.7834, 0.9793, 0.5647], ["O", 0.2544, 0.5006, 0.6358], ["O", 0.6936, 0.7396, 0.6499], ["O", 0.3768, 0.6954, 0.9109], ["O", 0.7797, 0.5128, 0.9408], ["O", 0.4256, 0.5651, 0.758], ["O", 0.8036, 0.8165, 0.7301], ["O", 0.1504, 0.3159, 0.8555], ["O", 0.4911, 0.4503, 0.4913], ["O", 0.3831, 0.8842, 0.9884], ["O", 0.1665, 0.8039, 0.6625], ["O", 0.3703, 0.3259, 0.8141], ["Al", 0.9569, 0.5113, 0.7423], ["Si", 0.7938, 0.1263, 0.6445], ["Al", 0.6435, 0.8911, 0.6394], ["Al", 0.7446, 0.7978, 0.8666], ["O", 0.0344, 0.7113, 0.9614], ["Al", 0.5287, 0.3149, 0.9102], ["O", 0.8767, 0.8787, 0.9854], ["O", 0.7897, 0.5499, 0.8553], ["O", 0.1773, 0.5439, 0.5153], ["Al", 0.2952, 0.7942, 0.8779], ["Al", 0.5231, 0.5732, 0.5322], ["Si", 0.0369, 0.1459, 0.6891], ["Al", 0.3867, 0.1687, 0.7998], ["Si", 0.0588, 0.8964, 0.6474], ["O", 0.9942, 0.583, 0.8865], ["O", 0.4632, 0.1547, 0.7403], ["Si", 0.0323, 0.5555, 0.5157], ["O", 0.2687, 0.7781, 0.4727], ["O", 0.0919, 0.0221, 0.6713], ["O", 0.6513, 0.9063, 0.8952], ["Si", 0.0134, 0.3395, 0.8367], ["O", 0.2987, 0.6626, 0.6959], ["O", 0.3321, 0.9544, 0.7028], ["O", 0.5582, 0.2716, 0.9613], ["O", 0.1192, 0.6316, 0.4355], ["Al", 0.4044, 0.8442, 0.4937], ["Al", 0.5236, 0.7876, 0.9092], ["O", 0.606, 0.9726, 0.7478], ["Al", 0.6765, 0.2212, 0.8407], ["O", 0.0662, 0.9939, 0.8182], ["Al", 0.2519, 0.8156, 0.709], ["Al", 0.6428, 0.345, 0.6174], ["O", 0.7485, 0.9928, 0.6672], ["O", 0.3522, 0.1731, 0.6616]]}, "structure_after_r2scan": {"lattice_angstrom": [[10.99, 0.0, 0.0], [0.0, 10.99, 0.0], [0.0, 0.0, 32.157]], "sites_fractional": [["Si", 0.0275, 0.0128, 0.4307], ["Si", 0.2273, 0.2245, 0.4348], ["Si", 0.011, 0.5244, 0.4241], ["Si", 0.2264, 0.7225, 0.4221], ["Si", 0.5157, 0.0036, 0.4226], ["Si", 0.7151, 0.2149, 0.4331], ["Si", 0.5326, 0.5145, 0.4323], ["Si", 0.7305, 0.7255, 0.4208], ["Ge", 0.1198, 0.3653, 0.39], ["Si", 0.3719, 0.1274, 0.3884], ["Ge", 0.1247, 0.8761, 0.384], ["Si", 0.3805, 0.6145, 0.3878], ["Ge", 0.6231, 0.3644, 0.3884], ["Si", 0.877, 0.1239, 0.392], ["Ge", 0.6225, 0.8677, 0.3804], ["Si", 0.8731, 0.6229, 0.3807], ["Si", 0.9945, 0.2462, 0.3441], ["Ge", 0.2537, 0.0032, 0.3416], ["Si", 0.9987, 0.7504, 0.3406], ["Ge", 0.2487, 0.4939, 0.3437], ["Si", 0.4949, 0.2482, 0.3429], ["Ge", 0.7559, 0.0031, 0.3426], ["Si", 0.4932, 0.7424, 0.341], ["Ge", 0.7461, 0.4927, 0.3413], ["Si", 0.1236, 0.1264, 0.299], ["Si", 0.3764, 0.3736, 0.299], ["Si", 0.1236, 0.6264, 0.299], ["Si", 0.3764, 0.8736, 0.299], ["Si", 0.6236, 0.1264, 0.299], ["Si", 0.8764, 0.3736, 0.299], ["Si", 0.6236, 0.6264, 0.299], ["Si", 0.8764, 0.8736, 0.299], ["Si", 0.9986, 0.0014, 0.2573], ["Si", 0.2514, 0.2486, 0.2573], ["Si", 0.9986, 0.5014, 0.2573], ["Si", 0.2514, 0.7486, 0.2573], ["Si", 0.4986, 0.0014, 0.2573], ["Si", 0.7514, 0.2486, 0.2573], ["Si", 0.4986, 0.5014, 0.2573], ["Si", 0.7514, 0.7486, 0.2573], ["Ge", 0.1236, 0.3736, 0.2145], ["Si", 0.3764, 0.1264, 0.2145], ["Ge", 0.1236, 0.8736, 0.2145], ["Si", 0.3764, 0.6264, 0.2145], ["Ge", 0.6236, 0.3736, 0.2145], ["Si", 0.8764, 0.1264, 0.2145], ["Ge", 0.6236, 0.8736, 0.2145], ["Si", 0.8764, 0.6264, 0.2145], ["Si", 0.9986, 0.2486, 0.1709], ["Ge", 0.2514, 0.0014, 0.1709], ["Si", 0.9986, 0.7486, 0.1709], ["Ge", 0.2514, 0.5014, 0.1709], ["Si", 0.4986, 0.2486, 0.1709], ["Ge", 0.7514, 0.0014, 0.1709], ["Si", 0.4986, 0.7486, 0.1709], ["Ge", 0.7514, 0.5014, 0.1709], ["Si", 0.1236, 0.1264, 0.1282], ["Si", 0.3764, 0.3736, 0.1282], ["Si", 0.1236, 0.6264, 0.1282], ["Si", 0.3764, 0.8736, 0.1282], ["Si", 0.6236, 0.1264, 0.1282], ["Si", 0.8764, 0.3736, 0.1282], ["Si", 0.6236, 0.6264, 0.1282], ["Si", 0.8764, 0.8736, 0.1282], ["Si", 0.0004, 0.0034, 0.0846], ["Si", 0.2527, 0.2484, 0.0869], ["Si", 0.9946, 0.5075, 0.0872], ["Si", 0.2486, 0.7508, 0.0834], ["Si", 0.5026, 0.9988, 0.0879], ["Si", 0.7514, 0.2497, 0.0842], ["Si", 0.501, 0.5055, 0.0857], ["Si", 0.7489, 0.7472, 0.0858], ["Ge", 0.1193, 0.3772, 0.0481], ["Si", 0.3869, 0.1272, 0.0459], ["Ge", 0.1212, 0.8797, 0.038], ["Si", 0.3822, 0.6307, 0.0408], ["Ge", 0.6272, 0.3836, 0.0415], ["Si", 0.8841, 0.1321, 0.0402], ["Ge", 0.6233, 0.8755, 0.044], ["Si", 0.8745, 0.6286, 0.0417], ["Si", 0.0008, 0.2725, 0.9997], ["Ge", 0.2802, 0.9999, 0.9973], ["Si", 0.9683, 0.7751, 0.9994], ["Ge", 0.2608, 0.481, 0.0028], ["Si", 0.4816, 0.2723, 0.0037], ["Ge", 0.7647, 0.9892, 0.0003], ["Si", 0.4821, 0.7802, 0.9997], ["Ge", 0.7827, 0.4777, 0.9936], ["Al", 0.0717, 0.0967, 0.7836], ["O", 0.5985, 0.684, 0.8758], ["O", 0.6013, 0.5754, 0.5713], ["Al", 0.8164, 0.7047, 0.6748], ["Al", 0.2181, 0.6455, 0.6403], ["Al", 0.3409, 0.5576, 0.8119], ["O", 0.0292, 0.8873, 0.5959], ["Al", 0.8497, 0.4674, 0.8976], ["O", 0.8268, 0.5666, 0.7018], ["O", 0.972, 0.449, 0.8045], ["O", 0.1093, 0.2359, 0.6856], ["Al", 0.9106, 0.5841, 0.8292], ["O", 0.514, 0.1149, 0.9019], ["Al", 0.5047, 0.0284, 0.5573], ["O", 0.6198, 0.1005, 0.4362], ["O", 0.6461, 0.0635, 0.532], ["O", 0.3859, 0.8931, 0.8894], ["O", 0.611, 0.9137, 0.5876], ["Al", 0.7226, 0.9517, 0.7214], ["Si", 0.6476, 0.0415, 0.9068], ["O", 0.4964, 0.9347, 0.6679], ["O", 0.3384, 0.6996, 0.6061], ["O", 0.8464, 0.3558, 0.7304], ["Al", 0.3426, 0.5312, 0.9115], ["Al", 0.1189, 0.3984, 0.6727], ["O", 0.6705, 0.455, 0.6481], ["O", 0.1152, 0.8096, 0.8843], ["Al", 0.1538, 0.7004, 0.7936], ["O", 0.9662, 0.2176, 0.8012], ["O", 0.4008, 0.8966, 0.5444], ["O", 0.8417, 0.8727, 0.5421], ["Al", 0.3557, 0.9946, 0.6479], ["O", 0.714, 0.2358, 0.7921], ["Al", 0.7274, 0.4383, 0.7008], ["O", 0.8998, 0.3333, 0.8738], ["O", 0.6482, 0.3164, 0.5663], ["O", 0.2974, 0.0944, 0.8466], ["O", 0.7449, 0.1011, 0.7368], ["Si", 0.9652, 0.5294, 0.6045], ["O", 0.6571, 0.2072, 0.6489], ["O", 0.2878, 0.7146, 0.8265], ["O", 0.4507, 0.3488, 0.6232], ["Al", 0.343, 0.2957, 0.5263], ["Al", 0.2691, 0.2136, 0.7146], ["O", 0.7191, 0.2638, 0.4803], ["O", 0.6277, 0.6278, 0.4361], ["O", 0.4394, 0.0792, 0.6038], ["O", 0.5496, 0.7392, 0.9582], ["Si", 0.7461, 0.7199, 0.7707], ["Al", 0.2665, 0.6403, 0.5154], ["Al", 0.3687, 0.2113, 0.6174], ["O", 0.6128, 0.3374, 0.8692], ["O", 0.7887, 0.7791, 0.4619], ["O", 0.0733, 0.6372, 0.6019], ["Al", 0.6024, 0.5166, 0.8667], ["Al", 0.9978, 0.7136, 0.9074], ["O", 0.0136, 0.7121, 0.8195], ["O", 0.1305, 0.114, 0.4447], ["Al", 0.3662, 0.051, 0.8926], ["O", 0.3404, 0.3243, 0.9893], ["O", 0.5131, 0.5207, 0.8182], ["O", 0.6093, 0.4382, 0.7377], ["O", 0.275, 0.279, 0.5784], ["O", 0.4685, 0.9287, 0.463], ["O", 0.9786, 0.1077, 0.7371], ["Al", 0.4503, 0.9821, 0.7197], ["Si", 0.3107, 0.8233, 0.5795], ["O", 0.8074, 0.0746, 0.5983], ["Al", 0.8957, 0.8303, 0.4953], ["O", 0.0979, 0.2347, 0.9638], ["O", 0.2349, 0.4888, 0.9486], ["O", 0.7492, 0.8017, 0.8121], ["O", 0.9986, 0.424, 0.6362], ["O", 0.0734, 0.4951, 0.7158], ["O", 0.2707, 0.2842, 0.4784], ["O", 0.3714, 0.4625, 0.5454], ["Si", 0.2686, 0.3362, 0.8546], ["O", 0.29, 0.0856, 0.9447], ["O", 0.9144, 0.8193, 0.6645], ["Al", 0.6293, 0.2238, 0.5236], ["Al", 0.6015, 0.1258, 0.7658], ["Al", 0.6838, 0.5903, 0.6154], ["O", 0.5241, 0.1338, 0.8141], ["Al", 0.3287, 0.4264, 0.5974], ["O", 0.49, 0.4731, 0.9091], ["O", 0.4255, 0.6753, 0.5161], ["O", 0.1498, 0.7984, 0.7536], ["O", 0.8798, 0.8053, 0.8813], ["Al", 0.248, 0.519, 0.7311], ["O", 0.4643, 0.1906, 0.5275], ["O", 0.8472, 0.6109, 0.7766], ["O", 0.8445, 0.6082, 0.6183], ["O", 0.8835, 0.1677, 0.6672], ["O", 0.2055, 0.7686, 0.5473], ["O", 0.9474, 0.489, 0.5556], ["O", 0.953, 0.4992, 0.4711], ["O", 0.9848, 0.7006, 0.5188], ["Al", 0.845, 0.2144, 0.7594], ["Al", 0.0486, 0.7625, 0.5658], ["O", 0.7297, 0.1042, 0.8719], ["O", 0.2694, 0.3729, 0.709], ["O", 0.1971, 0.5493, 0.7832], ["O", 0.6127, 0.6638, 0.7624], ["Si", 0.5421, 0.5349, 0.7668], ["O", 0.287, 0.4856, 0.8607], ["O", 0.2682, 0.9248, 0.6109], ["O", 0.8995, 0.3657, 0.9817], ["Al", 0.2483, 0.2448, 0.949], ["O", 0.2179, 0.1464, 0.7647], ["Al", 0.9991, 0.8565, 0.8447], ["O", 0.6995, 0.0473, 0.9538], ["O", 0.3284, 0.2877, 0.9007], ["O", 0.9887, 0.9357, 0.4709], ["Al", 0.746, 0.9753, 0.5626], ["O", 0.2288, 0.4817, 0.6347], ["O", 0.6694, 0.7253, 0.6491], ["O", 0.356, 0.6858, 0.9077], ["O", 0.7597, 0.5062, 0.9401], ["O", 0.3988, 0.5502, 0.757], ["O", 0.7759, 0.8012, 0.7286], ["O", 0.1262, 0.3071, 0.8526], ["O", 0.5162, 0.4697, 0.4803], ["O", 0.3814, 0.8804, 0.9841], ["O", 0.1428, 0.7854, 0.6602], ["O", 0.3453, 0.3132, 0.8133], ["Al", 0.9303, 0.4954, 0.7426], ["Si", 0.7664, 0.1118, 0.6435], ["Al", 0.619, 0.8769, 0.6393], ["Al", 0.7203, 0.7893, 0.8656], ["O", 0.0217, 0.7045, 0.9596], ["Al", 0.5082, 0.3069, 0.9096], ["O", 0.87, 0.8747, 0.9824], ["O", 0.7654, 0.536, 0.8545], ["O", 0.1536, 0.5349, 0.5153], ["Al", 0.2731, 0.7851, 0.8757], ["Al", 0.5103, 0.5415, 0.5298], ["Si", 0.0092, 0.1278, 0.6877], ["Al", 0.3613, 0.1551, 0.8006], ["Si", 0.0335, 0.8777, 0.6451], ["O", 0.9708, 0.5711, 0.8847], ["O", 0.4367, 0.1365, 0.7413], ["Si", 0.008, 0.5491, 0.5144], ["O", 0.2713, 0.7555, 0.4707], ["O", 0.0652, 0.0069, 0.6673], ["O", 0.6288, 0.8969, 0.8943], ["Si", 0.9888, 0.3282, 0.8346], ["O", 0.2718, 0.6435, 0.6948], ["O", 0.3073, 0.931, 0.7033], ["O", 0.5471, 0.2662, 0.9597], ["O", 0.1167, 0.627, 0.4328], ["Al", 0.4064, 0.8229, 0.494], ["Al", 0.5013, 0.7776, 0.9079], ["O", 0.581, 0.957, 0.7485], ["Al", 0.6516, 0.2081, 0.8406], ["O", 0.0363, 0.9792, 0.8163], ["Al", 0.2231, 0.7953, 0.708], ["Al", 0.6125, 0.3302, 0.6177], ["O", 0.7251, 0.9774, 0.6665], ["O", 0.3213, 0.1475, 0.6656]]}, "definitions": "The barrier for holes is the channel's valence edge less the insulator's, and that for electrons is the insulator's conduction edge less the channel's. By our own rule, the glass's valence edge passes over one filled level for every 20 anions, which in oxides usually puts it 0.2 to 0.7 eV under the highest, and with nitrogen can put it further. Its conduction edge passes over up to as many empty levels that are spread over fewer than ten atoms.", "notes_on_the_results": {"why_null": "On silicon, melts by this potential put the conduction edges of Al₂O₃, AlN and ZrO₂ 0.9 to 1.7 eV below those from internal photoemission. Si₃Ge wasn't compared, but its faces are mostly silicon, so its barriers are left null too where the cations are mostly Al or mostly Zr."}, "run_times": ["r²SCAN and HSE06 on the channel's crystal in our DFT code (8 atoms): 120 s on 16 vCPUs (Intel Xeon).", "melt, quench and vibrations of the glass with PET-MAD, 6 runs (117 atoms): 1,820 to 1,961 s each on 4 vCPUs (AMD EPYC).", "r²SCAN relaxation of the glass in our DFT code, 6 runs (117 atoms): 81 to 266 s each on 16 vCPUs (AMD EPYC).", "levels of the glass in our DFT code, once with HSE06 and twice with dielectric-dependent PBE0, 6 runs (117 atoms): 115 to 319 s each on 16 vCPUs (AMD EPYC).", "melt and quench of the insulator on the channel with PET-MAD, 10 runs (247 atoms): 1,087 to 2,044 s each on 16 vCPUs (AMD EPYC, Intel Xeon).", "r²SCAN relaxation of the stack in our DFT code, 10 runs (247 atoms): 104 to 274 s each on 16 vCPUs (AMD EPYC, Intel Xeon)."]}